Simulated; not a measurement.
{"what": "Modifying a surface, as before an etch: added Br, on bare HfN(100)", "coverage": "2 Br atoms in the cell, which is 2.5 per nm², or 1/4 for each (1×1) cell of the unreconstructed face", "series": "The coverage changes, through 1, 2, 4, 6, 8 and 12 in the cell.", "method": "Plane-wave PAW DFT in our DFT code, with a smooth cutoff centred on 570 eV, a shifted 4×4 mesh, a dipole correction, and Gaussian smearing of 0.2 eV, extrapolated to zero. Slabs and gases were relaxed in r²SCAN+rVV10. RPBE and rev-vdW-DF2 are single points on the r²SCAN+rVV10 structures and lattice, and of those only rev-vdW-DF2 has dispersion. The cell keeps the untreated lattice, so a modified layer can be strained. Energies have no zero-point, thermal or spin–orbit terms, and none is a barrier. Each slab's energy had a search for lower electronic states, spin-polarised ones included. Each gas is the lowest of a few shapes, in each functional's own lowest spin, which needn't be the measured ground state.", "starting_surface": "Hf₃₂N₃₂, over 81.5 Å². The slab was cut from the bulk crystal, with 4 atomic layers. The lowest 2 are held at the bulk's places.", "search": "Basin hopping with short anneals, on the learned potentials PET-MAD-XS and PET-MAD-S (1.6), which have no spin, tried 7,202 structures, with the added atoms on the surface, in its bonds and beneath it. The lowest structures with other added elements were also tried here, first on a learned potential. The surface's own atoms could move, but none was added or lost. A structure didn't count if a molecule had come off, if two like added atoms had bonded, if one lay among the held atoms, or if it stood over 6 Å above the starting top. DFT calculated 8 of them and relaxed 4, with PET-MAD-S choosing the optimiser's steps. DFT ranked them without spin, apart from the few that had a search for lower states. The lowest in this cell needn't be the real surface's form, nor one that it can reach.", "known_errors": "This surface's values haven't been checked against measurements. On elemental metals, r²SCAN+rVV10 overbound 14 measured adatoms by a mean 12% of their bonds (0.41 eV), and RPBE erred by 5%. Against nine measured enthalpies of reactions among main-group gases, the bare electronic energies were off by a mean 2% (0.16 eV) in r²SCAN+rVV10, 8% in RPBE, 5% in rev-vdW-DF2 and 2% in HSE06. Against four of tungsten's fluorides, which also lack spin–orbit coupling, r²SCAN+rVV10 overbound by a mean 7% (0.9 eV). Removal energies haven't been checked against measurements, and aren't etch rates. They can jump by several eV between coverages, with how well the hole heals. Of about 1,600 whose remaining atoms another calculation also reached, a fifth were over 10% lower with the rest in its lowest known form. RPBE's removal energies can be far below the others'. In one test each on Si, TiN and HfO₂, relaxing the slabs in RPBE at its own volume raised them by 1, 5 and 19% (up to 0.65 eV), which closed under a fifth of that difference. A second search, twice as hard and from another seed, ended over 0.05 eV a cell above or below the first in 3 of 78 plain overlayers, and in 33 of 76 rebuilt layers. Those 33 differed by a median 3% of the mean reaction energy (0.04 eV), and four by over 10%. On the same structures and one k-point, VASP differed from our DFT code by a mean 0.7% in both 173 reaction energies (0.01 eV) and 100 removal energies (0.03 eV).", "lowest_structure_in_r²SCAN+rVV10": "The added atoms lie on the surface, and break none of its back bonds.", "reaction_energies_eV (negative is downhill)": [{"reaction": "1/2 Br₂(g) → Br(surface)", "mean_from_the_starting_surface": {"r²SCAN+rVV10": -3.37, "RPBE": -2.71, "rev-vdW-DF2": -2.96}, "methods_on_its_sign": "they agree", "mean_from_1_to_2_in_the_cell": {"r²SCAN+rVV10": -3.29, "RPBE": -2.61, "rev-vdW-DF2": -2.9}}, {"reaction": "Br(g) → Br(surface)", "mean_from_the_starting_surface": {"r²SCAN+rVV10": -4.54, "RPBE": -3.82, "rev-vdW-DF2": -4.2}, "methods_on_its_sign": "they agree"}, {"reaction": "HBr(g) → Br(surface) + 1/2 H₂(g)", "mean_from_the_starting_surface": {"r²SCAN+rVV10": -2.85, "RPBE": -2.23, "rev-vdW-DF2": -2.52}, "methods_on_its_sign": "they agree"}], "taking_off_an_atom": {"about": "The energy to take one atom of the surface into the gas, alone or with ligands from within 5 Å. PET-MAD-S ranked up to 12 unlike atoms that have enough within that reach, mostly with only their own and the nearest others, and DFT relaxed what the easiest of those left behind. That had no further search, so each value is an upper bound on its reaction's energy in this cell. A lone atom was taken from a modified site. Bonds and moves are net changes, since a like atom can drop into the hole. Only these products were tried.", "from_this_surface": [{"leaves_as": "HfBr(g)", "its_unpaired_electrons_in_r²SCAN+rVV10": 1, "energy_eV": {"r²SCAN+rVV10": 8.54, "RPBE": 7.03, "rev-vdW-DF2": 8.35}, "methods_on_the_sign": "they agree", "bonds_cut": {"Hf–N": 5}, "its_ligands": "It had 1 of its 1 ligand already.", "atoms_tried": 2, "largest_move_of_the_rest_Å": 0.12}], "from_the_starting_surface": [{"leaves_as": "Hf(g)", "its_unpaired_electrons_in_r²SCAN+rVV10": 2, "energy_eV": {"r²SCAN+rVV10": 8.68, "RPBE": 7.59, "rev-vdW-DF2": 8.72}, "methods_on_the_sign": "they agree", "bonds_cut": {"Hf–N": 5}, "atoms_tried": 1, "largest_move_of_the_rest_Å": 0.16}]}, "the_modified_layer": {"about": "All in r²SCAN+rVV10, as means over each group. For the surface's own atoms, two numbers are the values before and after the modification. Bonds are judged by distance. A back bond joins two of the starting surface's atoms, other than H and terminal groups, and counts as broken once it's 25% longer or another atom has gone into it. ICOHP (more negative for a stronger covalent bond, and not a bond energy) and the bond order ICOBI come from our DFT code's own, still provisional projection, and compare only between bonds of the same elements. Bader's charges are left out where their basins are in doubt. Löwdin's depend on the projection, and show only trends.", "added_atoms": [{"atoms": "2 Br, bonded to 1 Hf", "height_over_those_Å": 2.59, "Bader_charge_e": -0.7, "Löwdin_charge_e": -0.38, "Br–Hf": {"length_Å": 2.588, "ICOHP_eV": -4.55, "ICOBI": 0.79}}], "lowest_and_highest_added_atom_over_the_starting_top_Å": [2.64, 2.64], "mean_distance_to_the_nearest_like_added_atom_Å": {"Br": 6.38}, "the_surface's_atoms": [{"atoms": "2 Hf, bonded to 1 Br of the added atoms", "rise_Å": 0.21, "Bader_charge_e": [2.04, 2.23], "change_of_Löwdin_charge_e": 0.06, "back_bonds_an_atom": {"before": 5.0, "kept": 5.0}, "kept_back_bonds": {"to": "N", "length_Å": [2.238, 2.28], "ICOHP_eV": [-4.08, -3.66], "ICOBI": [0.585, 0.506]}}], "broken_back_bonds_in_the_cell": 0}, "levels_eV": {"work_function_before_and_after": {"r²SCAN+rVV10": [2.45, 4.4], "RPBE": [2.22, 4.26], "rev-vdW-DF2": [2.84, 4.66]}, "its_change": {"r²SCAN+rVV10": 1.95, "RPBE": 2.04, "rev-vdW-DF2": 1.83}}, "other_structures": {"others_that_r²SCAN+rVV10_relaxed_to_within_0.01_to_0.2_eV_a_cell": 2}, "structure": {"about": "Relaxed in r²SCAN+rVV10, in Cartesian Å, and without its 32 deepest atoms.", "cell": [[9.03, 0.0, 0.0], [0.0, 9.03, 0.0], [0.0, 0.0, 26.0]], "added": ["Br 4.52 4.52 11.48", "Br 0.00 0.01 11.48"], "others": ["Hf 9.03 9.03 8.89", "Hf 4.51 4.51 8.89", "N 6.76 9.03 8.78", "N 2.24 4.51 8.78", "N 4.51 2.24 8.78", "N 9.03 6.76 8.78", "N 4.51 6.79 8.78", "N 9.03 2.27 8.78", "N 6.79 4.51 8.78", "N 2.27 9.03 8.78", "Hf 2.26 6.77 8.69", "Hf 6.77 2.26 8.69", "Hf 2.26 2.26 8.69", "Hf 6.77 6.77 8.69", "Hf 4.52 0.00 8.68", "Hf 0.00 4.51 8.68", "N 4.51 4.51 6.59", "N 0.00 0.00 6.59", "N 0.00 4.51 6.58", "N 4.51 0.00 6.58", "N 2.26 6.77 6.56", "N 2.26 2.26 6.56", "N 6.77 2.26 6.56", "N 6.77 6.77 6.56", "Hf 0.00 6.79 6.50", "Hf 6.75 4.51 6.50", "Hf 6.79 9.03 6.50", "Hf 0.00 2.24 6.50", "Hf 2.28 4.51 6.50", "Hf 4.51 6.75 6.50", "Hf 2.24 9.03 6.50", "Hf 4.51 2.28 6.50"]}, "run_times": ["r²SCAN+rVV10 relaxation of the starting surface in our DFT code, with other functionals' single points (64 atoms): 7,246 s on 16 vCPUs (Intel Xeon).", "r²SCAN+rVV10 relaxations of a gas in our DFT code, with other functionals' single points, 6 runs (1 to 2 atoms): 29 to 3,836 s each on 8 vCPUs (AMD EPYC, AMD EPYC 9755, Intel Xeon).", "relaxations with the treatment undone, on the learned potential PET-MAD-S (1.6): 17 s on 32 vCPUs (AMD EPYC 9755).", "r²SCAN+rVV10 relaxations of the surfaces that products leave behind, in our DFT code, with other functionals' single points, 3 runs (63 to 64 atoms): 1,274 to 2,196 s each on 32 vCPUs (AMD EPYC, AMD EPYC 9755).", "basin hopping on the learned potentials PET-MAD-XS and PET-MAD-S (1.6), 2 runs (66 atoms): 411 to 562 s each on 16 vCPUs (AMD EPYC, Intel Xeon).", "r²SCAN+rVV10 relaxations of a coverage's candidates in our DFT code, with other functionals' single points (66 atoms): 2,485 s on 32 vCPUs (Intel Xeon 6975P-C).", "relaxations with a learned potential, and not DFT (66 atoms): 1 s on one shared H100."]}